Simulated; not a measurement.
{"formula": "MgV4O10", "space_group": "P-1", "property": "band gap", "method": {"name": "HSE06, without phonons or spin–orbit coupling", "program": "dft", "known_error": "In our tests on seven magnetic oxides of Ti or V, HSE06's gap was 0.9 to 2.2 eV wider than the measured one."}, "notes": ["The least direct gap is taken within one spin.", "HSE06's band edges were sought on its k-mesh, at points where the ground state's bands lie at or near their edges, and where its own levels pointed to a narrower gap. So a place that symmetry doesn't fix is usually taken from those bands, and is only rough.", "Excitations within a partly filled d shell can absorb light far below this gap.", "Coordinates of k are in the reciprocal axes of the conventional cell.", "The remaining notes are on the crystal's structure and ground state.", "r²SCAN+U can choose the wrong magnetic order, or give one to a crystal that really has none.", "A U can give moments to a compound with one d electron that really has none, as it does the metal SrVO₃, and VO₂, whose ions really pair."], "caution": "The crystal's structure or ground state is in some doubt; see the notes after the results.", "structure": {"cell": {"a": 4.946, "b": 5.268, "c": 7.766, "alpha": 101.8, "beta": 108.23, "gamma": 99.89}, "sites": [["Mg", "1a", 0, 0, 0], ["V", "2i", 0.1553, 0.5965, 0.2072], ["V", "2i", 0.3328, 0.7756, 0.6814], ["O", "2i", 0.057, 0.7481, 0.7789], ["O", "2i", 0.1462, 0.354, 0.9536], ["O", "2i", 0.1866, 0.7742, 0.4499], ["O", "2i", 0.388, 0.9419, 0.1872], ["O", "2i", 0.4772, 0.5123, 0.6943]], "relaxed_in": "r²SCAN+U (U = 1 eV on V)", "starting_structure": "a calculated one from the Materials Project"}, "values": {"band_gap_eV": 2.58, "gap_type": "indirect", "valence_top_at": "zone-boundary point k = (−0.5, 0.5, 0.5)", "conduction_bottom_at": "Γ", "least_direct_gap_eV": 2.71, "least_direct_gap_at": "near k = (−0.01, 0.08, 0.25)", "sizes_of_the_largest_moments_within_atomic_spheres_μB": {"V": 0.74}}, "ground_state": {"method": "r²SCAN+U", "program": "dft", "energy_above_hull_meV_per_atom": 17, "band_gap_eV": 1.14, "magnetic_order": "ferromagnetic", "kind_of_order_is_decided_in_this_method": false}, "notes_on_the_results": {"notes": ["Both edges belong to the majority spin.", "The remaining notes are on the crystal's structure and ground state.", "Learned potentials relaxed some other structures of this formula and put them higher, and DFT didn't calculate them, so one may still be lower.", "The magnetic order is undecided, since the lowest states are too close to rank with confidence.", "The gap depends on the order: in r²SCAN+U and on the same k-points, another state, with opposed spins and no net moment, has a gap that is 0.22 eV wider."]}, "run_times": {"this_property": ["HSE06 single point with band energies (15 atoms, 48 k-points, bands at 6 k-points, spin-polarised): 50 s on 16 vCPUs (AMD EPYC)."]}}